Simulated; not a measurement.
{"formula": "IrS2", "space_group": "Pnma", "property": "effective masses", "method": {"name": "r²SCAN without spin–orbit coupling or phonons, as the bare bands' conductivity masses, averaged over each edge's carriers at 300 K", "program": "The DFT code and BoltzTraP2 26.3.1"}, "notes": ["A carrier's mass is the harmonic mean over directions.", "The distance to the next band is the least at one k-point, among the states within 0.1 eV of the edge.", "Coordinates of k are in the reciprocal axes of the conventional cell."], "caution": "Some of these results are doubtful; see the notes after them.", "structure": {"cell": {"a": 19.949, "b": 3.58, "c": 5.655}, "sites": [["Ir", "4c", 0.0773, 0.25, 0.0733], ["Ir", "4c", 0.3038, 0.25, 0.0588], ["S", "4c", 0.1237, 0.25, 0.4531], ["S", "4c", 0.2633, 0.25, 0.6792], ["S", "4c", 0.3591, 0.25, 0.4366], ["S", "4c", 0.4914, 0.25, 0.723]], "relaxed_in": "r²SCAN", "starting_structure": "a measured one from the Crystallography Open Database"}, "values": {"electron_mass_mₑ": 1.4, "electron_masses_by_direction_mₑ": {"along b": 1.2, "along a": 1.3, "along c": 2.0}, "electron_density_of_states_mass_mₑ": 1.9, "effective_density_of_conduction_states_at_300_K_per_cm3": 6.5e+19, "conduction_bottom_at": "near k = (0, 0, 0.1)", "distance_to_the_next_conduction_band_eV": 0.0, "hole_mass_mₑ": 1.3, "hole_masses_by_direction_mₑ": {"along b": 0.79, "along a": 1.4, "along c": 3.4}, "hole_density_of_states_mass_mₑ": 3.2, "effective_density_of_valence_states_at_300_K_per_cm3": 1.4e+20, "valence_top_at": "near k = (0.08, 0.15, 0.19)", "distance_to_the_next_valence_band_eV": 0.0}, "ground_state": {"method": "r²SCAN", "program": "dft", "energy_above_hull_meV_per_atom": 0, "magnetic_order": "none"}, "notes_on_the_results": {"notes": ["The gap of these bands, 0.63 eV, is well under HSE06's with spin–orbit coupling, 1.12, so their edges may be other states than the real ones, or have other shapes.", "The remaining notes are on the crystal's structure and ground state.", "Only estimates put some other structures of this formula higher, so one may still be lower. They rest partly on stored DFT results in the DFT code's r²SCAN, and partly on a structure that a learned potential relaxed, and DFT didn't.", "At its size, the gap in r²SCAN is typically 20 to 40% too narrow, by our tests, and can be under half the real one."], "on_the_method": {"known_error": "These bands' gap is far from HSE06's, which our tests don't cover, and a light band's mass can then be off by a factor of two or more."}}, "run_times": {"this_property": ["r²SCAN single point with band energies, 6 runs (24 atoms, 56 k-points): from 11 s (bands at 41 k-points) to 34 s (bands at 320 k-points) on 16 vCPUs (AMD EPYC), summing to 2.6 min.", "r²SCAN single point with band energies (24 atoms, 56 k-points, bands at 2 k-points): 19 s on 4 vCPUs (AMD EPYC).", "BoltzTraP2, band interpolation and Boltzmann transport (24 atoms, 8 bands, 570 irreducible k-points): 17 s on 4 vCPUs (AMD EPYC).", "Together these used 43 vCPU-minutes."]}}